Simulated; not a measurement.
{"formula": "Cs2AgAlAs2", "space_group": "Ibam", "property": "refractive index and optical absorption", "method": {"name": "r²SCAN+rVV10 by independent particles, moved to HSE06's gap, without excitons, local fields, phonons or spin–orbit coupling", "program": "dft", "known_error": "In our tests on 54 crystals with direct gaps over 1.2 eV, it missed the refractive index measured below the gap by 3% on average, while Abbe numbers were about a quarter too high, and absorption near the edge was often only half the measured."}, "notes": ["The onsets share the error of HSE06's gap. In our tests on 80 compounds of Cu or Ag, HSE06 missed the measured gap by 0.35 eV on average, and was usually too narrow.", "The remaining notes are on the crystal's structure and ground state.", "The gap in r²SCAN+rVV10 is typically 20 to 30% too narrow, by our tests."], "caution": "Some of these results are doubtful; see the notes after them.", "values": {"refractive_index_at_long_wavelengths": 2.82, "electronic_permittivity": 7.94, "refractive_index_at_589_nm": 3.37, "refractive_index_at_589_nm_by_polarisation": {"along a": 3.53, "along b": 3.02, "along c": 3.55}, "birefringence_at_long_wavelengths": 0.233, "birefringence_at_589_nm": 0.524, "abbe_number": null, "onset_of_direct_absorption_at_1_per_μm_eV": 2.01, "onset_above_band_gap_eV": 0.41, "onset_of_direct_absorption_at_10_per_μm_eV": 2.49, "direct_absorption_at_589_nm_per_μm": 1.5, "efficiency_of_an_ideal_solar_cell_0.5_μm_thick_by_direct_absorption_percent": 17.9}, "structure": {"cell": {"a": 6.411, "b": 17.03, "c": 6.278}, "sites": [["Cs", "8j", 0.2157, 0.1757, 0], ["Ag", "4a", 0, 0, 0.25], ["Al", "4b", 0.5, 0, 0.25], ["As", "8j", 0.2115, 0.4156, 0]], "relaxed_in": "r²SCAN+rVV10", "starting_structure": "a calculated one from the Alexandria database"}, "ground_state": {"method": "r²SCAN+rVV10", "program": "dft", "energy_above_hull_meV_per_atom": 35, "magnetic_order": "none"}, "notes_on_the_results": {"notes": ["Every transition is moved up by 0.41 eV, which makes the least direct gap 1.65 eV, as in HSE06. The band gap in HSE06 is 1.60 eV, and without phonons nothing is absorbed between the two.", "The transition across r²SCAN+rVV10's least direct gap, at Γ, is forbidden or nearly so: its Kane energy 2|p|²/m is under 0.01 eV. The first transition at that point whose mean Kane energy is 1 eV or more lies 0.23 eV higher.", "Direct absorption that is under 1 per μm, but can still matter in a thick piece, begins at the least direct gap of 1.65 eV.", "Some polarisation reaches 1 per μm at 1.90 eV, and at 2.48 eV all of them do, a spread of 0.58 eV. By axis, it is first reached at 2.10 eV along a, 2.48 eV along b and 1.90 eV along c.", "Up to 9 eV, the mean ε₂, smoothed by 0.1 eV, has peaks of 12 at 3.9 eV and 11 at 4.8 eV.", "Light of 589 nm lies above the direct gap, so the index there is the real part of a complex one, which we haven't tested and which can change fast with the wavelength. The mean index rises by 0.5414 from 656 to 486 nm, for an Abbe number of 4.4, which doesn't count, since the crystal absorbs at or near those wavelengths.", "Sunlight (AM1.5G) offers 25.4 mA/cm² above the band gap of 1.60 eV, of which a film 500 nm thick on a mirror, with no reflection at its front, absorbs 15.1. With only the radiative loss of a perfect absorber with that gap, a film's efficiency would be 17.9%.", "The remaining notes are on the crystal's structure and ground state.", "The crystal's strongest bonds, judged by their lengths, formed layers before its relaxation, and now form a three-dimensional network."]}, "run_times": {"this_property": ["HSE06 single point with band energies (12 atoms, 64 k-points, bands at 5 k-points): 47 s on 16 vCPUs (Intel Xeon).", "r²SCAN+rVV10 single point with independent-particle optics (12 atoms, 64 k-points, 131 bands, k·p interpolation between the k-points): 90 s on 4 vCPUs (Intel Xeon).", "r²SCAN+rVV10 single point with independent-particle optics (12 atoms, 64 k-points, 1 k-point for the optics, 20 empty bands): 44 s on 4 vCPUs (Intel Xeon).", "Together these used 21 vCPU-minutes."]}}